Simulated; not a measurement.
{"formula": "C16H12CoN2O6", "space_group": "P2_1/c", "property": "relaxed structure and formation energy", "method": {"name": "r²SCAN+rVV10", "program": "dft", "known_error": "On molecular and organic crystals with hydrogen in our tests, none with a Hubbard U, it put 14 formation energies 0.1 eV per atom below their measured enthalpies, and made volumes 5% too small, on average. Its competing phases and elements may have used any of our builds. Put on one zero, their energies agreed within 0.13 meV per atom in nine of ten, but about one magnetic run in fifty ended in another state."}, "notes": ["The hull is built from a list of measured and predicted phases of these elements, in the same method. Most of those were relaxed by a learned potential and then loosely by DFT, which in a few left the potential's cell as it was.", "In our tests the cohesive energies of 22 transition metals missed by 0.4 eV per atom on average, and a compound carries its elements' errors in proportion.", "The formation energy leaves out zero-point energy, which matters with so much hydrogen.", "An organic compound can lie far above the hull and still keep, since its bonds change only over high barriers.", "The groups are judged by their atoms' distances, and leave out bonds to metals.", "A label such as H1 counts that element's sites, in the structure's order.", "The formation energy is relative to N₂ molecules, H₂ molecules, ferromagnetic fcc Co (lower in r²SCAN+rVV10 than its usual form), graphite and O₂ molecules.", "Our list of phases has no other structure of this formula, so none was compared.", "Without a U, the gap in r²SCAN+rVV10 of a compound with moments on an open d shell can be several times too narrow.", "r²SCAN+rVV10 can choose the wrong magnetic order, or give one to a crystal that really has none."], "caution": "Some of these results are doubtful; see the notes after them.", "values": {"formation_energy_eV_per_atom": -0.332, "energy_above_hull_meV_per_atom": 214, "cohesive_energy_eV_per_atom": 5.28, "band_gap_eV": 1.68, "gap_is_direct": true, "least_direct_gap_eV": 1.68, "density_g_per_cm3": 1.78, "volume_Å3_per_atom": 9.77, "magnetic_order": "ferromagnetic", "kind_of_order_is_decided_in_this_method": false, "net_moment_μB_per_formula_unit": 3.0, "covalent_groups_of_non_metals_per_formula_unit": {"C8H4NO2": 2, "H2O": 2}, "dimensions_of_bonding": 2, "is_polar": false, "nearest_neighbours_Å": {"H–O": 0.98, "H–C": 1.08, "N–C": 1.16, "C–O": 1.25, "C–C": 1.38, "Co–O": 2.02}, "neighbours": {"N": "1 C at 1.16 Å", "H1 and H2": "1 O at 0.98 Å, facing 1 O at 1.84 to 1.86 Å (O–H···O 154 to 164°)", "H3, H4, H5 and H6": "1 C at 1.08 Å", "Co": "6 O (2 at 2.02, 2 at 2.08 and 2 at 2.13 Å) [CoO₆ octahedron, angles 84 to 96°]", "C1": "2 O at 1.25 and 1.28 Å (123° apart) and 1 C at 1.49 Å", "C2 and C7": "3 C at 1.40 to 1.49 Å", "C3, C4, C5 and C6": "1 H at 1.08 Å and 2 C at 1.38 to 1.40 Å (C–C–C 119 to 120°)", "C8": "1 N at 1.16 Å and 1 C at 1.42 Å (N–C–C 178°)", "O1": "2 H at 0.98 Å (107° apart) and 1 Co at 2.08 Å", "O2 and O3": "1 C at 1.25 to 1.28 Å and 1 Co at 2.02 to 2.13 Å (C–O–Co 121 to 136°)"}, "lowest_mixture_of_other_formulas": [{"formula": "(NH4)2CO3·H2O", "space_group": "Pnma", "share_of_atoms": 0.46, "formation_energy_eV_per_atom": -0.855, "structure_is_from": "OQMD"}, {"formula": "C", "share_of_atoms": 0.405}, {"formula": "H2O", "space_group": "R-3", "share_of_atoms": 0.081, "formation_energy_eV_per_atom": -1.067, "structure_is_from": "the Materials Project"}, {"formula": "Co3O4", "space_group": "Fd-3m", "share_of_atoms": 0.047, "formation_energy_eV_per_atom": -1.409, "structure_is_from": "the Materials Project"}, {"formula": "Co", "share_of_atoms": 0.007}], "energy_above_that_mixture_meV_per_atom": 214}, "structure": {"cell": {"a": 15.193, "b": 6.618, "c": 7.222, "beta": 95.13}, "sites": [["N", "4e", 0.4655, 0.2153, 0.7874], ["H", "4e", 0.0293, 0.1425, 0.3968], ["H", "4e", 0.0706, 0.1297, 0.6039], ["H", "4e", 0.2063, 0.0893, 0.9001], ["H", "4e", 0.2235, 0.0544, 0.3687], ["H", "4e", 0.36, 0.1031, 0.0562], ["H", "4e", 0.376, 0.043, 0.5314], ["Co", "2a", 0, 0, 0], ["C", "4e", 0.1175, 0.7437, 0.2723], ["C", "4e", 0.207, 0.7334, 0.3732], ["C", "4e", 0.2446, 0.5474, 0.4266], ["C", "4e", 0.2541, 0.588, 0.9111], ["C", "4e", 0.3293, 0.539, 0.5137], ["C", "4e", 0.3385, 0.5937, 0.0003], ["C", "4e", 0.3763, 0.7191, 0.5498], ["C", "4e", 0.4636, 0.7144, 0.6394], ["O", "4e", 0.0617, 0.2198, 0.4967], ["O", "4e", 0.0677, 0.5867, 0.2667], ["O", "4e", 0.0949, 0.5922, 0.6955]], "relaxed_in": "r²SCAN+rVV10", "before_relaxation": {"source": "a measured one from the Crystallography Open Database", "space_group": "P2_1/c", "cell": {"a": 15.595, "b": 6.609, "c": 7.363, "beta": 96.98}, "sites": [["N", "4e", 0.4686, 0.2231, 0.7941], ["H", "4e", 0.0447, 0.147, 0.406], ["H", "4e", 0.0672, 0.136, 0.598], ["H", "4e", 0.214, 0.0639, 0.9086], ["H", "4e", 0.2265, 0.0406, 0.383], ["H", "4e", 0.3548, 0.0749, 0.045], ["H", "4e", 0.3661, 0.0326, 0.5297], ["Co", "2a", 0, 0, 0], ["C", "4e", 0.1168, 0.7479, 0.2817], ["C", "4e", 0.2065, 0.7399, 0.3795], ["C", "4e", 0.2451, 0.5555, 0.4307], ["C", "4e", 0.2523, 0.5829, 0.9167], ["C", "4e", 0.3287, 0.5488, 0.5136], ["C", "4e", 0.3358, 0.5871, 0.0033], ["C", "4e", 0.374, 0.7278, 0.5504], ["C", "4e", 0.4622, 0.7233, 0.6383], ["O", "4e", 0.0621, 0.2194, 0.5037], ["O", "4e", 0.0692, 0.5915, 0.2795], ["O", "4e", 0.0935, 0.5898, 0.7045]]}}, "measured": ["Measured at an unlisted temperature: a = 15.595 Å, b = 6.609 Å, c = 7.363 Å and β = 96.98° (He et al., Acta Crystallographica C, 2004; COD 2014521). The relaxed volume is 4.0% smaller. In the measured cell, the relaxed fractional coordinates put every atom but H within 0.10 Å of its measured place, and every H within 0.25 Å. A measured place of H is often rough, above all where it was found with X-rays, which hardly see H and put it too near the atom that it is bonded to. One C atom's nearest N in the measured crystal lies at 1.13 Å, and in the relaxed one those two lie 1.16 Å apart. Either the calculation or the measurement may be at fault, since published coordinates are often much less sure than the cell."], "notes_on_the_results": {"notes": ["DFT reaches this structure both by itself and after a learned potential has taken the relaxation's first steps. No distortion of lower symmetry was looked for, except any that an order of spins or orbitals brings, so the crystal may be unstable against one.", "The strongest bonds, judged by their lengths, form layers, and the shortest contact between those is N–H at 2.47 Å. Between atoms other than H it is N–C at 3.22 Å.", "The magnetic order is undecided, since the lowest states are too close to rank with confidence.", "The band gap is direct, at Γ. Both edges of the gap belong to the minority spin. The valence bands are as high at the zone-boundary point k = (0.5, 0, 0), to within 0.01 eV. Here k is in the reciprocal axes of the conventional cell."]}, "run_times": {"relaxation_and_ground_state": ["The learned potential PET-OMat, first guess at the structure, which DFT may not use (74 atoms): 29 s on 4 vCPUs (AMD EPYC).", "r²SCAN+rVV10 single point, 17 runs: from 10 s (74 atoms, 8 k-points, light settings) to 42 s (148 atoms, 9 k-points, spin-polarised, light settings) on 16 vCPUs, summing to 6.6 min.", "r²SCAN+rVV10 relaxation, 5 runs (spin-polarised): from 30 s (74 atoms, 18 k-points, 2 steps) to 72 s (148 atoms, 30 k-points, 2 steps) on 16 vCPUs (AMD EPYC), summing to 4.1 min.", "r²SCAN+rVV10 single point with band energies, 2 runs (74 atoms, 60 k-points, spin-polarised): 50 s (bands at 10 k-points) and 81 s (bands at 42 k-points) on 16 vCPUs (AMD EPYC).", "Together these used 3.5 vCPU-hours."]}}